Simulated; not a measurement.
{"formula": "Li4Co2OF7", "space_group": "Pc", "property": "electric field gradients and quadrupole couplings", "method": {"name": "r²SCAN+U (U = 2.3 eV on Co)", "program": "dft", "known_error": "In our tests on 74 crystals, none a known magnet or with a U, 83 quadrupole couplings lay typically 10% from the measured ones, but small ones can be far off, and in four salts with nearly degenerate d orbitals Fe's Mössbauer splittings were mostly 1.6 to 3 times too large."}, "notes": ["The gradients are for atoms at rest. Vzz is the tensor's principal value of largest size. A coupling is the size of eQVzz/h, for the isotope's tabulated quadrupole moment Q (Stone, IAEA, INDC(NDS)-0833, 2021). A site's number counts its element's sites in the structure's order.", "The gradients are those of the magnetic state, whose order, uneven filling of the orbitals or slight distortion can give a site a gradient or an asymmetry that the structure's symmetry forbids. Where it makes a site's atoms differ, the largest is given. An NQR line leaves out the hyperfine field of that order, which would split it.", "The remaining notes are on the crystal's structure and ground state.", "In our tests on five chlorides and bromides, the gap in r²SCAN with a U was up to 1.5 eV too narrow. We have tested no fluoride, whose gap may be several eV too narrow.", "r²SCAN+U can choose the wrong magnetic order, or give one to a crystal that really has none."], "caution": "The crystal's structure or ground state is in some doubt; see the notes after the results.", "values": {"sites": {"Li1": {"Vzz_1e21_V_per_m2": -0.057, "asymmetry": 0.5, "isotope": "7Li", "quadrupole_coupling_size_MHz": 0.056, "highest_NQR_line_MHz": 0.029}, "Li2": {"Vzz_1e21_V_per_m2": 0.086, "asymmetry": 0.19, "isotope": "7Li", "quadrupole_coupling_size_MHz": 0.084, "highest_NQR_line_MHz": 0.042}, "Li3": {"Vzz_1e21_V_per_m2": 0.034, "asymmetry": 0.47, "isotope": "7Li", "quadrupole_coupling_size_MHz": 0.033, "highest_NQR_line_MHz": 0.017}, "Li4": {"Vzz_1e21_V_per_m2": 0.052, "asymmetry": 0.15, "isotope": "7Li", "quadrupole_coupling_size_MHz": 0.05, "highest_NQR_line_MHz": 0.025}, "Co1": {"Vzz_1e21_V_per_m2": -10.1, "asymmetry": 0.61, "Vzz_axis": "at 52° to its shortest bond (to O)", "isotope": "59Co", "quadrupole_coupling_size_MHz": 102, "highest_NQR_line_MHz": 21.0}, "Co2": {"Vzz_1e21_V_per_m2": 9.29, "asymmetry": 0.24, "Vzz_axis": "towards a neighbouring O", "isotope": "59Co", "quadrupole_coupling_size_MHz": 94.4, "highest_NQR_line_MHz": 20.1}, "O": {"Vzz_1e21_V_per_m2": 3.96, "asymmetry": 0.63, "isotope": "17O", "quadrupole_coupling_size_MHz": 2.45, "highest_NQR_line_MHz": 0.69}, "F1": {"Vzz_1e21_V_per_m2": -3.93, "asymmetry": 0.68}, "F2": {"Vzz_1e21_V_per_m2": 4.54, "asymmetry": 0.14}, "F3": {"Vzz_1e21_V_per_m2": 5.58, "asymmetry": 0.33}, "F4": {"Vzz_1e21_V_per_m2": -4.08, "asymmetry": 0.41}, "F5": {"Vzz_1e21_V_per_m2": 5.33, "asymmetry": 0.41}, "F6": {"Vzz_1e21_V_per_m2": 4.48, "asymmetry": 0.15}, "F7": {"Vzz_1e21_V_per_m2": -4.62, "asymmetry": 0.51}}}, "structure": {"cell": {"a": 5.784, "b": 5.969, "c": 10.075, "beta": 124.49}, "sites": [["Li", "2a", 0, 0.247, 0], ["Li", "2a", 0.1232, 0.2508, 0.3897], ["Li", "2a", 0.25, 0.2508, 0.7682], ["Li", "2a", 0.6215, 0.249, 0.3838], ["Co", "2a", 0.633, 0.4964, 0.6339], ["Co", "2a", 0.6491, 0.0201, 0.6355], ["O", "2a", 0.8433, 0.24, 0.6327], ["F", "2a", 0.3717, 0.2421, 0.6296], ["F", "2a", 0.3751, 0.4827, 0.393], ["F", "2a", 0.3794, 0.0108, 0.3969], ["F", "2a", 0.4085, 0.2337, 0.1359], ["F", "2a", 0.8569, 0.0181, 0.3726], ["F", "2a", 0.8592, 0.4845, 0.3751], ["F", "2a", 0.8731, 0.2434, 0.1396]], "relaxed_in": "r²SCAN+U (U = 2.3 eV on Co)", "starting_structure": "a calculated one from the Materials Project"}, "ground_state": {"method": "r²SCAN+U", "program": "dft", "energy_above_hull_meV_per_atom": 63, "magnetic_order": "ferrimagnetic", "kind_of_order_is_decided_in_this_method": false}, "notes_on_the_results": {"notes": ["By Löwdin's projections, Co1's d orbitals hold 7.20 electrons, and dxy + dx²−y² − (dxz + dyz)/2 − dz² is −0.39, with z along the axis of Vzz; Co2's d orbitals hold 6.92 electrons, and dxy + dx²−y² − (dxz + dyz)/2 − dz² is +0.56, with z along the axis of Vzz. These counts move charge from anions to cations, so they compare only between sites with like neighbours, and to about 0.03 electron. A positive imbalance makes Vzz more positive, but uneven p orbitals, which aren't counted, often outweigh it.", "The remaining notes are on the crystal's structure and ground state.", "The magnetic order is undecided, since the lowest states are too close to rank with confidence.", "The electrons with a U may settle in several states, and this is the lowest that a search found in this cell."]}, "run_times": {"this_property": ["r²SCAN+U single point with electric field gradients (28 atoms, 150 k-points, spin-polarised): 2.3 min on 16 vCPUs (Intel Xeon).", "r²SCAN+U single point (28 atoms, 150 k-points, spin-polarised): 1.8 min on 16 vCPUs (Intel Xeon).", "Together these used 66 vCPU-minutes."]}}